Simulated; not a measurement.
{"formula": "YZn3N3", "space_group": "P6_3/mmc", "property": "point defect", "of": {"defect": "interstitial H"}, "method": {"name": "r²SCAN supercell at one k-point, searched from several starting structures in PBEsol, corrected for its size, and set against HSE06's band edges", "program": "VASP 6.6.1, with our DFT code for the band edges and the permittivity, and pydefect 0.10.1 for the correction", "known_error": "Hydrogen's levels were 0.07 eV from measured ones on average in eight semiconductors; formation energies were 0.5 eV off for Schottky and Frenkel pairs, nearly all in halides, and a like calculation of neutral oxygen vacancies was 0.8 eV off."}, "notes": ["Charges from +1 to −1 were calculated, in a supercell of 126 atoms whose images lie 10.2 Å apart. There, at one mean-value k-point, away from Γ, VASP relaxed 13 defect structures with PBEsol, and then, with r²SCAN, the best at each charge that the defect held. A relaxation stops, often at its first step in the second functional, once it is predicted to gain under 4 meV more in the first or 8 meV in the second, and that gain is counted. One that runs out of steps may have up to 50 meV left. The size correction (after Kumagai and Oba) uses a static permittivity of 21 to 22 by axis.", "Only its likeliest places were calculated, so a lower one may have been missed. Only the nearest neighbours are listed, so longer bonds may be left out."], "values": {"host_band_gap_eV": 1.84, "stable_charges": [1, 0], "transition_levels": [{"charges": "+1/0", "above_valence_band_eV": 1.84, "below_conduction_band_eV": 0.01, "kind": "shallow donor"}], "formation_energy_with_fermi_level_at_valence_band_top_eV": {"+1": -0.06, "0": 1.78, "-1": 3.98}, "formation_energy_with_fermi_level_in_mid_gap_eV": 0.86, "growth_for_these_energies": {"favours_the_defect": "most", "chemical_potentials_from_elements_at_0_K_eV": {"H": -0.71}, "in_equilibrium_with": ["H₂ gas at 1000 K and 1 bar"]}}, "structure": {"cell": {"a": 3.4, "c": 17.219}, "sites": [["Y", "2a", 0, 0, 0], ["Zn", "2c", "1/3", "2/3", 0.25], ["Zn", "4f", "1/3", "2/3", 0.6329], ["N", "2d", "1/3", "2/3", 0.75], ["N", "4f", "1/3", "2/3", 0.0802]], "relaxed_in": "r²SCAN", "starting_structure": "a guess, made by putting other elements into a structure that a learned potential had relaxed, and scaling its cell"}, "ground_state": {"method": "r²SCAN", "program": "our DFT code", "energy_above_hull_meV_per_atom": 0, "magnetic_order": "none"}, "notes_on_the_results": {"notes": ["Aligned by the mean electrostatic potential, HSE06's valence-band top lies 0.68 eV below r²SCAN's, and its conduction-band bottom 0.18 eV above r²SCAN's, whose gap is 0.98 eV with the supercell's settings. Unless it is said below, a deep level stays put while those edges move, so its depth changes by that edge's shift.", "The level (+1/0) is shallow: no deeper state of its electron was found by a search that began in PBEsol, and a hydrogen-like model with a calculated band mass of 0.18 free-electron masses binds it by under 0.01 eV. No negative state was found to be stable in the gap (though the crossing (+1/−1) lies only 0.18 eV inside the conduction band).", "At a charge of +1, it has 1 N at 1.03 Å.", "At a charge of −1 it or the atoms near it can rearrange, but the best such structure that was found misses being stable by 0.36 eV where it comes nearest: it has 3 Zn at 1.89 Å and 1 Y at 2.52 Å.", "H₂ is taken as no richer than at 1000 K and 1 bar, and all else is at 0 K. With the Fermi level less than 0.06 eV above the valence-band top its energy is below zero, so it would form until it had pushed the Fermi level back.", "The remaining notes are on the crystal's structure and ground state.", "At its size, the gap in r²SCAN is typically 20 to 40% too narrow, by our tests, and can be under half the real one."]}, "run_times": {"this_property": ["Our DFT code, r²SCAN single point (14 atoms, 98 k-points): 8 s on 4 vCPUs (AMD EPYC).", "Our DFT code, HSE06 single point (14 atoms, 128 k-points): 29 s on 16 vCPUs (AMD EPYC).", "Our DFT code, r²SCAN single point with band energies (14 atoms, 162 k-points, bands at 4 k-points): 10 s on 4 vCPUs (AMD EPYC).", "Our DFT code, r²SCAN DFPT Γ-point phonons, permittivity and Born charges with their ground state (14 atoms, 162 k-points, 507-point k-mesh for the density and further k-points of its own for the field's response): 88 s on 16 vCPUs (AMD EPYC).", "pydefect, finite-size charge corrections, 13 runs: 2 to 4 s each on 4 vCPUs, summing to 34 s.", "Its runs, timed or not, include those on the perfect crystal, and any on an element, but not those behind its hull of competing phases."]}}